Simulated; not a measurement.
{"material": "amorphous SiO₂/largely crystalline HfO₂ with an oxide layer of 75% Gd and 25% Zr", "family": "dipole layers between amorphous silica and largely crystalline hafnia", "design": {"dopant": "Zr", "codopant": "Gd", "share": 75}, "added_cations_1e14_per_cm2": {"Gd": 5.44, "Zr": 1.81}, "method": "Learned potentials made this structure. NEP89 quenched the two films, and PET-MAD relaxed them, and then, with every mass set to 25 u, melted the middle of the stack at 5000 K, held it at 3200 K for 4.5 ps, cooled it to 1400 K in 9 ps and then to 100 K, and relaxed it. r²SCAN in VASP at 420 eV (PAW, Γ point, dipole correction) then relaxed it for up to 12 steps, towards 0.12 eV/Å. Atoms tagged 0 stayed where the potentials put them, and those tagged 2 moved as one body. A threshold shift is the vacuum step of a blank, which is the same stack with a layer of HfO₂, less this stack's. The learned potential is poor for open 4f shells, so it melted Y in place of Gd, and only the DFT relaxation tells the two apart. There Gd is trivalent, with its 4f electrons held in the core, so their levels are left out of the gap. Our DFT code has no PAW file of Eu, Gd or Yb with 4f in the core, so VASP calculated these cells. The undoped ones are our DFT code's.", "check_against_measurements": "This method missed its check: for six elements, differences between mean shifts were 0.32 V off, where 0.25 was allowed and predicting no change gives 0.44. That supports a large change's direction, and not its size. The other quantities are unchecked. Measured with Gd alone, in other stacks: about −0.35 V from a cap of unknown dose, though +0.11 V without the gate's silicon overlayer (Caraveo-Frescas et al., Applied Physics Letters, 2012). No measured shift was compared for Zr.", "limits": "There is no silicon channel, gate metal or fixed charge, and the layer was put at the interface by hand. The potentials have no explicit long-range electrostatics. PET-MAD's energies favour large dipoles more than r²SCAN's do, so it probably exaggerates differences between layers. The slab's free faces can set its gap. The melt's height is fixed by an assumed volume for each oxide, which the added thickness mostly repeats.", "note": "This is one small glass. Its step scatters from glass to glass by 0.6 to 1.2 V, depending on the layer, so only the mean of many is a prediction. A state's shares are of its weight inside VASP's PAW spheres, and another division would give other shares.", "zero_of_the_shifts": "The blank only adds HfO₂ to HfO₂, which should shift nothing, yet its vacuum step lies 0.26 ± 0.05 V from that of the stack with no layer, for an unknown cause. So the zero of these shifts is unsure by about that much, and those from the blank were mostly more negative than the measured ones. This layer's mean shift is negative from the blank and positive from the stack with no layer, so the calculation doesn't show which way it moves a threshold.", "threshold_shift_of_all_cells_V": {"mean": -0.244, "standard_error": 0.07, "cells": 128, "mean_from_the_stack_with_no_layer": 0.021}, "r2SCAN": {"vacuum_step_hafnia_less_silica_eV": 0.841, "slab_gap_eV": 2.746, "highest_filled_state_shares": {"O": 0.92, "Si": 0.0, "Hf": 0.08, "Gd": 0.0, "Zr": 0.0}, "lowest_empty_state_shares": {"O": 0.54, "Si": 0.33, "Hf": 0.0, "Gd": 0.13, "Zr": 0.0}, "threshold_shift_V": -1.895, "largest_force_left_eV_per_angstrom": 0.102, "dopants": {"Gd": {"effective_coordination_number": 5.02, "oxygen_bond_angstrom": 2.273, "share_of_its_oxygens_on_Si": 0.37, "share_of_its_oxygens_on_Hf": 0.56}, "Zr": {"effective_coordination_number": 5.3, "oxygen_bond_angstrom": 2.083, "share_of_its_oxygens_on_Si": 0.55, "share_of_its_oxygens_on_Hf": 0.36}}, "Si_O_Si_bridges": 39, "oxygens_on_one_Si": 17, "O_O_bonds": 0}, "structure_from_the_learned_potentials": {"cell_angstrom": [10.5, 10.5, 29.0], "elements": "O Si O O O Si Si Si Si O O Si O O Si O O Si O O O Si O O O O O Si Si Si O O O O O Si O Si O Si O O O Si Si O O O Si Si O O Si O Si O O O O O O Si O O Si O O O O O O Si Hf O O Hf O Hf O Hf O O Hf O Hf O O O O O Hf Hf Hf O O Hf O O O Hf O Hf O Hf O O O O Hf Hf Hf Hf O Hf O O O Hf O O O O O Hf O Hf O O O O Hf O O O O Hf O O O O O Hf O O Gd O O O O O O Zr O O O O Gd Gd Gd O Zr O O Gd Gd", "tags": "000101101000011110101101111000110100010111000001100111101000011001010111222211211122221111112221221122221111221112222112212122111112211121222211111111111111111111111", "positions_angstrom": [[9.705, 2.914, 5.119], [5.353, 4.503, 6.53], [2.316, 9.972, 5.643], [6.233, 3.688, 10.444], [0.91, 6.389, 7.459], [10.18, 4.893, 12.843], [6.586, 9.888, 10.715], [0.956, 6.766, 5.86], [0.791, 5.499, 15.476], [6.154, 0.969, 7.725], [7.594, 1.298, 5.557], [10.492, 2.656, 8.269], [0.578, 3.699, 7.174], [7.493, 8.971, 9.713], [5.572, 2.26, 10.876], [1.841, 7.29, 9.906], [2.236, 10.004, 10.082], [9.18, 1.547, 5.895], [5.158, 9.812, 9.796], [6.654, 5.392, 6.15], [0.078, 0.58, 18.456], [9.742, 0.46, 12.651], [1.204, 1.643, 8.647], [1.742, 6.652, 14.904], [0.406, 4.402, 14.245], [6.683, 1.034, 10.836], [9.417, 3.654, 12.144], [7.882, 5.614, 7.156], [3.874, 9.891, 6.18], [2.011, 6.292, 8.645], [9.342, 6.232, 13.007], [6.524, 6.324, 9.856], [5.508, 2.968, 6.012], [0.9, 5.349, 11.791], [10.183, 0.298, 5.546], [0.75, 9.684, 6.109], [4.953, 0.424, 5.477], [7.832, 7.377, 9.441], [9.308, 1.839, 7.494], [1.942, 4.367, 10.945], [10.123, 9.435, 12.428], [4.908, 2.473, 12.334], [0.666, 5.363, 5.037], [6.073, 1.426, 6.159], [3.725, 6.947, 6.342], [9.153, 5.271, 6.311], [5.13, 4.514, 8.151], [2.074, 4.82, 9.376], [10.164, 2.693, 11.06], [10.303, 4.247, 5.852], [4.221, 5.457, 5.885], [9.836, 3.283, 9.576], [1.522, 0.088, 8.859], [5.225, 0.453, 15.136], [6.341, 4.772, 9.264], [3.804, 10.355, 7.744], [9.741, 1.158, 11.12], [2.442, 7.147, 5.406], [4.506, 8.368, 6.105], [0.769, 9.697, 7.742], [0.193, 8.203, 5.643], [4.486, 9.621, 15.784], [6.467, 9.195, 12.15], [7.91, 7.113, 7.806], [4.909, 0.551, 8.694], [9.935, 5.858, 16.263], [7.689, 4.542, 8.377], [4.526, 1.812, 9.647], [3.37, 6.848, 7.939], [5.065, 9.878, 17.35], [9.098, 7.039, 10.318], [3.809, 3.518, 13.066], [0.916, 6.544, 23.525], [0.908, 2.542, 21.956], [0.916, 5.068, 22.141], [4.414, 1.29, 23.537], [9.769, 9.07, 20.305], [0.047, 4.293, 18.114], [2.666, 5.394, 23.957], [1.071, 2.275, 15.048], [5.408, 2.241, 18.692], [6.792, 5.191, 17.458], [6.164, 3.954, 22.431], [6.166, 0.142, 23.963], [0.912, 1.287, 23.536], [7.912, 10.321, 22.142], [4.112, 4.843, 17.984], [2.514, 9.265, 20.356], [2.388, 6.414, 19.728], [2.666, 2.738, 13.844], [4.21, 5.531, 19.923], [6.054, 1.313, 16.932], [7.915, 6.543, 23.527], [4.411, 7.791, 21.949], [0.914, 10.322, 22.135], [7.94, 9.37, 19.45], [2.663, 2.584, 23.911], [7.909, 2.544, 21.951], [3.341, 4.376, 11.705], [0.819, 7.64, 19.789], [6.167, 7.834, 23.904], [7.914, 1.292, 23.535], [4.415, 10.319, 22.148], [2.664, 3.952, 22.435], [10.184, 2.952, 16.474], [1.361, 8.497, 18.017], [2.369, 1.762, 16.542], [6.068, 4.579, 20.268], [6.164, 9.205, 22.432], [9.663, 9.208, 22.421], [4.294, 9.39, 19.328], [1.597, 10.418, 17.17], [8.239, 0.608, 13.227], [4.415, 6.538, 23.532], [2.658, 7.836, 23.902], [9.657, 2.588, 23.913], [7.91, 7.793, 21.942], [9.139, 1.287, 17.094], [6.068, 9.365, 20.258], [9.665, 5.399, 23.955], [4.414, 5.067, 22.142], [3.005, 0.702, 18.752], [9.665, 7.839, 23.892], [3.42, 2.856, 18.136], [4.411, 2.54, 21.952], [2.663, 9.205, 22.427], [0.239, 1.432, 13.459], [7.709, 0.305, 15.95], [8.98, 3.489, 19.078], [7.925, 8.158, 18.017], [7.03, 3.681, 18.754], [9.666, 0.144, 23.953], [6.164, 5.392, 23.955], [3.225, 3.85, 20.206], [0.181, 0.463, 15.881], [5.331, 4.831, 15.994], [2.66, 0.142, 23.956], [6.76, 5.702, 14.807], [7.914, 5.071, 22.14], [0.916, 7.793, 21.938], [6.161, 2.585, 23.906], [9.662, 3.956, 22.436], [7.762, 0.585, 18.524], [2.927, 9.321, 16.004], [0.296, 7.641, 11.659], [4.375, 7.554, 18.747], [5.015, 8.571, 14.64], [4.262, 6.496, 15.901], [4.352, 4.726, 14.021], [1.386, 3.022, 18.828], [4.901, 6.964, 12.326], [3.705, 6.972, 13.937], [1.281, 2.908, 11.128], [1.664, 4.77, 16.66], [10.377, 6.071, 19.041], [7.514, 2.655, 16.954], [7.083, 6.863, 13.02], [2.75, 6.813, 17.363], [8.0, 6.812, 16.374], [4.798, 2.9, 16.361], [6.993, 9.997, 14.236], [7.792, 8.227, 14.549], [2.46, 7.949, 12.577], [3.64, 8.2, 10.896], [1.294, 1.14, 20.108]]}, "structure_after_r2SCAN": {"cell_angstrom": [10.5, 10.5, 29.0], "elements": "O Si O O O Si Si Si Si O O Si O O Si O O Si O O O Si O O O O O Si Si Si O O O O O Si O Si O Si O O O Si Si O O O Si Si O O Si O Si O O O O O O Si O O Si O O O O O O Si Hf O O Hf O Hf O Hf O O Hf O Hf O O O O O Hf Hf Hf O O Hf O O O Hf O Hf O Hf O O O O Hf Hf Hf Hf O Hf O O O Hf O O O O O Hf O Hf O O O O Hf O O O O Hf O O O O O Hf O O Gd O O O O O O Zr O O O O Gd Gd Gd O Zr O O Gd Gd", "tags": "000101101000011110101101111000110100010111000001100111101000011001010111222211211122221111112221221122221111221112222112212122111112211121222211111111111111111111111", "positions_angstrom": [[9.705, 2.914, 5.119], [5.353, 4.503, 6.53], [2.316, 9.972, 5.643], [6.228, 3.675, 10.441], [0.91, 6.389, 7.459], [10.168, 4.757, 12.75], [6.568, 9.869, 10.651], [0.956, 6.766, 5.86], [0.759, 5.298, 15.342], [6.154, 0.969, 7.725], [7.594, 1.298, 5.557], [10.492, 2.656, 8.269], [0.578, 3.699, 7.174], [7.533, 8.963, 9.702], [5.576, 2.233, 10.849], [1.846, 7.269, 9.909], [2.23, 10.001, 10.095], [9.18, 1.547, 5.895], [5.178, 9.784, 9.705], [6.654, 5.392, 6.15], [-0.024, 0.355, 18.144], [9.636, 0.379, 12.493], [1.204, 1.643, 8.647], [1.7, 6.444, 14.739], [0.383, 4.205, 14.125], [6.676, 1.009, 10.736], [9.342, 3.571, 12.044], [7.882, 5.614, 7.156], [3.874, 9.891, 6.18], [2.011, 6.292, 8.645], [9.372, 6.108, 12.97], [6.53, 6.316, 9.854], [5.508, 2.968, 6.012], [0.91, 5.208, 11.727], [10.183, 0.298, 5.546], [0.75, 9.684, 6.109], [4.953, 0.424, 5.477], [7.848, 7.366, 9.442], [9.308, 1.839, 7.494], [1.936, 4.24, 10.859], [10.171, 9.397, 12.359], [4.938, 2.371, 12.322], [0.666, 5.363, 5.037], [6.073, 1.426, 6.159], [3.725, 6.947, 6.342], [9.153, 5.271, 6.311], [5.13, 4.514, 8.151], [2.077, 4.791, 9.322], [10.127, 2.585, 11.012], [10.303, 4.247, 5.852], [4.221, 5.457, 5.885], [9.819, 3.284, 9.556], [1.482, 0.085, 8.894], [5.127, 0.313, 14.937], [6.34, 4.764, 9.269], [3.804, 10.355, 7.744], [9.664, 1.054, 10.939], [2.442, 7.147, 5.406], [4.506, 8.368, 6.105], [0.769, 9.697, 7.742], [0.193, 8.203, 5.643], [4.402, 9.478, 15.585], [6.227, 9.104, 12.008], [7.91, 7.113, 7.806], [4.909, 0.551, 8.694], [9.896, 5.641, 16.112], [7.689, 4.542, 8.377], [4.506, 1.81, 9.634], [3.37, 6.848, 7.939], [4.963, 9.719, 17.146], [9.097, 6.991, 10.32], [3.761, 3.365, 12.984], [0.827, 6.299, 23.264], [0.818, 2.296, 21.696], [0.826, 4.822, 21.88], [4.325, 1.045, 23.276], [9.728, 8.915, 20.055], [-0.032, 4.091, 17.937], [2.576, 5.148, 23.696], [0.991, 2.136, 14.889], [5.326, 2.044, 18.479], [6.764, 4.997, 17.303], [6.074, 3.708, 22.17], [6.077, -0.104, 23.703], [0.823, 1.042, 23.276], [7.823, 10.075, 21.882], [4.073, 4.677, 17.775], [2.427, 9.056, 20.113], [2.34, 6.243, 19.515], [2.588, 2.558, 13.676], [4.161, 5.376, 19.729], [5.965, 1.174, 16.726], [7.825, 6.298, 23.267], [4.321, 7.545, 21.689], [0.825, 10.077, 21.875], [7.872, 9.273, 19.272], [2.573, 2.338, 23.65], [7.82, 2.298, 21.69], [3.349, 4.192, 11.586], [0.76, 7.471, 19.556], [6.077, 7.588, 23.644], [7.824, 1.046, 23.274], [4.326, 10.073, 21.887], [2.575, 3.706, 22.174], [10.097, 2.769, 16.307], [1.321, 8.357, 17.801], [2.282, 1.597, 16.342], [5.985, 4.376, 20.036], [6.074, 8.96, 22.172], [9.574, 8.962, 22.16], [4.218, 9.228, 19.121], [1.53, 10.25, 16.903], [8.096, 0.388, 12.972], [4.325, 6.292, 23.271], [2.568, 7.591, 23.641], [9.567, 2.342, 23.652], [7.82, 7.548, 21.682], [9.054, 1.087, 16.842], [5.996, 9.207, 20.018], [9.576, 5.153, 23.694], [4.324, 4.822, 21.881], [2.916, 0.494, 18.51], [9.575, 7.593, 23.631], [3.322, 2.711, 18.0], [4.321, 2.294, 21.691], [2.573, 8.959, 22.166], [0.038, 1.472, 13.258], [7.615, 0.137, 15.731], [8.916, 3.368, 18.957], [7.881, 8.109, 17.806], [6.978, 3.467, 18.578], [9.576, -0.102, 23.692], [6.075, 5.146, 23.695], [3.175, 3.663, 19.921], [0.124, 0.307, 15.593], [5.288, 4.661, 15.878], [2.57, -0.104, 23.695], [6.725, 5.465, 14.644], [7.824, 4.825, 21.879], [0.827, 7.547, 21.678], [6.072, 2.339, 23.645], [9.573, 3.71, 22.175], [7.706, 0.469, 18.322], [2.841, 9.155, 15.724], [0.339, 7.555, 11.706], [4.347, 7.386, 18.581], [5.001, 8.426, 14.476], [4.293, 6.377, 15.768], [4.252, 4.584, 13.939], [1.281, 2.797, 18.625], [4.841, 6.755, 12.221], [3.677, 6.8, 13.85], [1.249, 2.791, 11.041], [1.629, 4.543, 16.503], [10.348, 5.916, 18.778], [7.452, 2.479, 16.769], [7.05, 6.592, 12.863], [2.695, 6.639, 17.198], [7.966, 6.655, 16.24], [4.751, 2.741, 16.148], [6.87, 9.787, 14.067], [7.719, 8.035, 14.348], [2.481, 7.902, 12.561], [3.716, 8.19, 10.902], [1.167, 0.832, 19.873]]}, "run_times": ["melt and quench of 2 cells with the learned potential PET-MAD, 64 runs (165 atoms): 2,067 to 12,737 s each on 4 vCPUs (AMD EPYC, Intel Xeon).", "r²SCAN relaxation in VASP, 128 runs (165 atoms): 1,001 to 4,158 s each on 16 vCPUs (AMD EPYC, Intel Xeon).", "HSE06 single point in VASP, 4 runs (165 atoms): 1,374 to 1,859 s each on 16 vCPUs (AMD EPYC, Intel Xeon)."]}